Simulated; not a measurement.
{"formula": "BaCaCuGe3", "space_group": "Fmmm", "property": "orbital make-up of the electronic states", "method": {"name": "r²SCAN, with Löwdin's projections of the states", "program": "our DFT code", "known_error": "In our tests on 61 crystals, our DFT code and VASP agreed within 0.05 eV on a centre and 1 point on a share nine times in ten, but another choice of orbitals often changes a share by 10 to 60% of itself, and typically moves a centre by 0.1 eV, or by 0.3 for an early metal's d and 0.7 for a metal's p."}, "notes": ["Our DFT code projects the states on free atoms' orbitals, made orthogonal by Löwdin's method, and our own script averages over energy, so counts and shares are approximate.", "A shell's centre is the mean energy of the middle 80% of its filled states, over all its element's atoms, and its marks are the means around their 10% and 90% points. Its count includes its share of the bonds, so a formally empty shell has one too.", "Energies are from the Fermi level, and states are counted down to −12 eV, or −17 for Ba 5p, Ge 4s and Ge 4p. A shell may have gaps between its marks, so its centre is a mean and needn't be a level. Weight in a distant band can pull a mark far out, and the centre too.", "Densities of states are of both spins, and are converged to about 5%, except beside narrow peaks and in dips. Those at the Fermi level are averaged over about 0.1 eV, so beside a steep edge they take in its tail.", "The rest of the states lies in shells that aren't named, such as most elements' outer s, or in no orbital, as between the atoms. Most metals' empty p shells aren't projected on, so their neighbours' counts and shares take in part of that weight.", "The empty d shells of Ba and Ca are projected on for the shares, and not for the counts.", "The d shells of Ba and Ca are wide enough to take in part of the neighbours' states, so their weight at the Fermi level can be too high.", "These states are calculated without spin–orbit coupling, which would split Ba 5p."], "structure": {"cell": {"a": 8.496, "b": 9.44, "c": 14.525}, "sites": [["Ba", "8h", 0, 0.2454, 0], ["Ca", "8f", 0.25, 0.25, 0.25], ["Cu", "8i", 0, 0, 0.333], ["Ge", "8i", 0, 0, 0.1739], ["Ge", "16n", 0.2452, 0, 0.4116]], "relaxed_in": "r²SCAN", "starting_structure": "a calculated one from the Open Quantum Materials Database"}, "values": {"filled_shells": {"Ba 5p": {"electrons_per_atom": 6.0, "centre_eV": -13.42, "lower_mark_eV": -13.7, "upper_mark_eV": -12.1}, "Cu 3d": {"electrons_per_atom": 9.8, "centre_eV": -3.25, "lower_mark_eV": -3.9, "upper_mark_eV": -2.4}, "Ge 4s": {"electrons_per_atom": 1.5, "centre_eV": -8.6, "lower_mark_eV": -10.7, "upper_mark_eV": -4.2}, "Ge 4p": {"electrons_per_atom": 3.4, "centre_eV": -2.58, "lower_mark_eV": -6.9, "upper_mark_eV": -0.7}}, "states_at_the_fermi_level_per_eV_per_atom": 0.15, "mean_states_per_eV_per_atom_in_ranges_from_the_fermi_level": {"−1.5 to 0 eV": 0.46, "−0.3 to 0 eV": 0.26, "0 to 0.3 eV": 0.16, "0 to 1.5 eV": 0.32}, "shares_at_the_fermi_level_percent": {"Ge 4p": 50, "Ba 5d": 19, "Ca 3d": 17, "Cu 3d": 5, "Ge 4s": 2, "the rest": 7}, "states_at_the_fermi_level_per_eV_per_atom_of_its_element": {"Ba 5d": 0.18, "Ca 3d": 0.16, "Cu 3d": 0.045, "Ge 4s": 0.006, "Ge 4p": 0.15}}, "ground_state": {"method": "r²SCAN", "program": "our DFT code", "energy_above_hull_meV_per_atom": 16, "magnetic_order": "none"}, "notes_on_the_results": {"notes": ["Within 1.5 eV of the Fermi level the density of states, per eV and atom and averaged over about 0.1 eV, is highest (0.81) at −1.45 eV. It stays above half of that from −2.58 to −0.58 eV, which reaches beyond those 1.5 eV. Within 1.5 eV of the Fermi level it is lowest (0.14) at +0.05 eV."]}, "run_times": {"this_property": ["Our DFT code, r²SCAN single point with density of states, 2 runs (12 atoms, 6×6×6 k-mesh, 12×12×12 k-mesh for the density of states): 53 to 56 s each on 16 vCPUs (AMD EPYC).", "Of these, the runs added for the analysis of the shells (methods run: r²SCAN) used 15 vCPU-minutes.", "Of these, the runs added for the analysis of the Fermi level (methods run: r²SCAN) used 14 vCPU-minutes.", "A calculation may also rest on runs that weren't added for it."]}}